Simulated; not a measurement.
{"formula": "Ba4SbAsCl2", "space_group": "P2/m", "property": "Mössbauer parameters", "of": {"nucleus": "121Sb"}, "method": {"name": "r²SCAN+rVV10", "program": "dft", "known_error": "In our tests its isomer shifts missed 16 measured ones by 0.5 mm/s on average, and its quadrupole couplings missed 83 measured ones of various elements, three of them Sb's, by 10% in the median."}, "notes": ["The parameters are for atoms at rest. Velocities are for the γ ray of 37.13 keV. The coupling is eQVzz, for the ground level's tabulated quadrupole moment Q of −543 mb (Stone, IAEA, INDC(NDS)-0833, 2021).", "The isomer shift is against InSb, from the density at the nucleus by a straight line that is fitted to the measured shifts of 16 sites. In our tests that line put InSb itself at +0.47 mm/s, and not at zero. How well it ranks similar crystals hasn't been tested.", "Spin–orbit coupling is left out, which can move the gradients at and beside Sb. In our tests it moved some heavy elements' by next to nothing, and Bi's in Bi₂Se₃ by over half.", "The remaining notes are on the crystal's structure and ground state.", "Without spin–orbit coupling, a narrow gap in r²SCAN+rVV10 of a compound of Sb, Te, Hg or Tl can be too wide as well as too narrow."], "structure": {"cell": {"a": 7.88, "b": 4.846, "c": 8.414, "beta": 110.88}, "sites": [["Ba", "2m", 0.2384, 0, 0.738], ["Ba", "2n", 0.242, 0.5, 0.2573], ["Sb", "1a", 0, 0, 0], ["As", "1f", 0, 0.5, 0.5], ["Cl", "1e", 0.5, 0.5, 0], ["Cl", "1g", 0.5, 0, 0.5]], "relaxed_in": "r²SCAN+rVV10", "starting_structure": "a calculated one from the Alexandria database"}, "values": {"sites": {"Sb": {"isomer_shift_mm_per_s": 1.16, "quadrupole_coupling_mm_per_s": -2.59, "Vzz_1e21_V_per_m2": 5.91, "asymmetry": 0.19, "Vzz_axis": "at 57° to its shortest bond (to Ba)"}}}, "ground_state": {"method": "r²SCAN+rVV10", "program": "dft", "energy_above_hull_meV_per_atom": 47, "magnetic_order": "none"}, "notes_on_the_results": {"notes": ["By Löwdin's projections, Sb's valence shell holds 1.49 s and 4.02 p electrons, of which the p orbital along the axis of Vzz holds 1.35 electrons, and the two across it 1.33 each on average. These counts move charge from anions to cations, so they compare only between sites with like neighbours, and to about 0.03 electron. In our tests an imbalance of under 0.2 electron followed the gradient poorly. In a few test crystals an s electron was worth about −19 mm/s of shift, and a p electron +1."]}, "run_times": {"this_property": ["r²SCAN+rVV10 single point with electric field gradients (8 atoms, 120 k-points): 26 s on 4 vCPUs (Intel Xeon).", "r²SCAN+rVV10 single point (8 atoms, 120 k-points): 34 s on 4 vCPUs (Intel Xeon).", "Together these used 4.0 vCPU-minutes."]}}